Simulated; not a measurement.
{"formula": "LaNiNpO6", "space_group": "P-31c", "property": "orbital make-up of the electronic states", "method": {"name": "r²SCAN+U (U = 2.4 eV on Ni and 1 eV on Np), with Löwdin's projections of the states", "program": "dft", "known_error": "We haven't tested it with a U on an f shell, and without a U another choice of orbitals often changes a share by 10 to 60% of itself, and typically moves a centre by 0.1 eV, or by 0.3 for an early metal's d and 0.7 for a metal's p."}, "notes": ["The DFT code projects the states on free atoms' orbitals, made orthogonal by Löwdin's method, and our own script averages over energy, so counts and shares are approximate.", "A shell's centre is the mean energy of the middle 80% of its filled states, over all its element's atoms, and its marks are the means around their 10% and 90% points. Its count includes its share of the bonds, so a formally empty shell has one too.", "What a shell has below the lowest energy that is counted, as in the 2s bands of N, O and F, is left out, so its count can be short.", "Energies are from the valence-band top, and states are counted down to −12 eV. A shell may have gaps between its marks, so its centre is a mean and needn't be a level. Weight in a distant band can pull a mark far out, and the centre too.", "The U lowers the filled states of the shell that it acts on and raises the empty ones, so these figures depend on its size.", "In reality the 5f states of Np are much changed by spin–orbit coupling and by correlation, which are left out, so their figures are only a rough guide.", "The shares of the highest filled and the lowest empty state are means over any states that are degenerate with them. Those within 0.3 eV can differ, since a flatter band nearby can outweigh that state.", "The rest of the states lies in shells that aren't named, such as most elements' outer s, or in no orbital, as between the atoms. Most metals' empty p shells aren't projected on, so their neighbours' counts and shares take in part of that weight.", "The d shells of La and Np are wide enough to take in part of the neighbours' states, so their weight in the filled states can be too high.", "The f shell of La is empty in the free atom, so its count is mixed in from other states, and its weight in the filled states depends much on the projection.", "The remaining notes are on the crystal's structure and ground state.", "In our tests on oxides of divalent Mn or Ni, the gap in r²SCAN with a U was mostly too narrow, by up to 1.8 eV.", "With spin–orbit coupling a gap in r²SCAN+U is usually too narrow, so it needn't be nearer the real one than the gap without.", "r²SCAN+U can choose the wrong magnetic order, or give one to a crystal that really has none."], "caution": "The crystal's structure or ground state is in some doubt; see the notes after the results.", "values": {"filled_shells": {"La 5d": {"electrons_per_atom": 1.0, "centre_eV": -2.95, "lower_mark_eV": -4.5, "upper_mark_eV": -0.8}, "La 4f": {"electrons_per_atom": 0.2, "centre_eV": -1.9, "lower_mark_eV": -3.8, "upper_mark_eV": -0.4}, "Ni 3d": {"electrons_per_atom": 8.2, "centre_eV": -2.6, "lower_mark_eV": -4.9, "upper_mark_eV": -0.6}, "Np 6d": {"electrons_per_atom": 1.7, "centre_eV": -3.9, "lower_mark_eV": -5.0, "upper_mark_eV": -2.2}, "Np 5f": {"electrons_per_atom": 3.5, "centre_eV": -2.32, "lower_mark_eV": -3.7, "upper_mark_eV": -0.8}, "O 2p": {"electrons_per_atom": 4.6, "centre_eV": -2.5, "lower_mark_eV": -4.4, "upper_mark_eV": -0.6}}, "shares_within_0.3_eV_of_the_valence_band_top_percent": {"O 2p": 70, "Ni 3d": 19, "Np 5f": 4, "La 5d": 1, "La 4f": 1, "the rest": 5}, "shares_within_0.3_eV_of_the_conduction_band_bottom_percent": {"Np 5f": 98, "O 2p": 1}, "shares_of_the_highest_filled_state_percent": {"O 2p": 71, "Ni 3d": 19, "Np 5f": 2, "La 5d": 1, "La 4f": 1, "the rest": 5}, "shares_of_the_lowest_empty_state_percent": {"Np 5f": 99, "O 2p": 1}}, "structure": {"cell": {"a": 5.296, "c": 10.607}, "sites": [["La", "2b", 0, 0, 0], ["Ni", "2c", "1/3", "2/3", 0.25], ["Np", "2d", "2/3", "1/3", 0.25], ["O", "12i", 0.008, 0.3641, 0.6432]], "relaxed_in": "r²SCAN+U (U = 2.4 eV on Ni and 1 eV on Np)", "starting_structure": "a calculated one from the Alexandria database"}, "ground_state": {"method": "r²SCAN+U", "program": "dft", "energy_above_hull_meV_per_atom": 59, "magnetic_order": "antiferromagnetic", "kind_of_order_is_decided_in_this_method": false}, "notes_on_the_results": {"notes": ["The remaining notes are on the crystal's structure and ground state.", "The magnetic order is undecided, since the lowest states are too close to rank with confidence."]}, "run_times": {"this_property": ["r²SCAN+U single point with density of states (18 atoms, 108 k-points, 864-point k-mesh for the density of states, spin-polarised): 72 s on 16 vCPUs (Intel Xeon)."]}}